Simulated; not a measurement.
{"subject": "A step of wet etching: the Si–O bond of SiF₃–OGe(OH)₃, attacked in water by water, helped by H₃PO₄, with 3 further water molecules", "context": "The cluster is a free molecule that stands for one site of SiGe's oxide, with no lattice to hold it. The etchant is met in hot phosphoric acid. Clusters and etchants are crossed systematically, so this needn't be a workable etch, and one step's rate isn't a film's etch rate.", "cluster_smiles": "[OH][Ge]([OH])([OH])[O:2][Si:1](F)(F)F", "etchant_smiles": "[OH2:3].OP(O)(O)=O", "numbered_atoms": "1 is the centre, 2 leaves it, and 3 or an atom like it attacks. Protons on N, O, S and halogens are free to move, so the names are of the starting forms.", "total_charge": 0, "method": {"search": "A learned potential (OrbMol-v2), with a correction for the solvent that we fitted to DFT, searched at random for the complexes, intermediates and saddles, with protons passing directly or by way of the other molecules. It kept only paths on which the named etchant breaks the named bond, though a water may bind the centre too, and which leave the cluster's other bonds whole. So an attack by another of the molecules, on another bond or on a capping group may be faster. Most of that search ran on a quicker network that we taught to copy the potential, which then refined the lowest. All structures are closed shells, so no path by way of radicals, or of the solid's own electrons and holes, was searched.", "structures_and_vibrations": "B3LYP-D4 in PySCF, in a C-PCM continuum of water with SMD's radii (but at least 2 Å for metals), then converged the lowest candidates, followed each saddle downhill to both its ends by relaxations in short steps, and gave the vibrations, by differences of its forces. Its basis is def2-SVP on H to F, and def2-TZVP on heavier atoms without the main groups' f functions, with diffuse functions on N, chalcogens and halogens. Every structure, vibration and energy here is from DFT or beyond. ", "energies": "Final energies are single points by PySCF, in the def2-TZVPD basis with density fitting, in SMD's continuum of water at 25 °C, with SMD18's radii for Br and I and at least 2 Å for each metal. Elements past Kr have def2's scalar-relativistic core potentials, and there is no other relativity, no spin–orbit coupling and no counterpoise correction. The second continuum is C-PCM, with 1.2 times the van der Waals radii (1.32 Å for H, and at least 2.4 Å for metals) and no surface tensions. The values in a vacuum are on the same structures. There most ions with two or more negative charges don't bind their last electrons, which only the basis holds in. CCSD(T) is a composite estimate of its basis limit in a vacuum, with ωB97M-V's solvation energy added: Hartree–Fock in quadruple zeta, MP2's correlation extrapolated from triple and quadruple zeta (both by PySCF), and Psi4's DLPNO-CCSD(T) less its local MP2 in triple zeta, with its normal cut-offs, but for a tight one on pairs and looser ones on triples. The bases are jun-cc-pV(n+d)Z for H, B to F and Al to Cl, cc-pwCVnZ for the d block, and aug-cc-pwCVnZ less its highest diffuse shell for the heavier p block, with core potentials from Cu on. The d block's outer cores and the heavier p block's d shells are correlated, and other cores are frozen. On 14 small reactions of ours, the local approximation was 0.014 eV (0.6% of their mean size) from canonical CCSD(T) on average, and at most 0.04 eV (3%), and bound every complex a little too weakly. ωB97M-V was repeated in def2-QZVPPD, as a check of the basis. Psi4 repeated ωB97M-V as a second code, with PCMSolver's IEF-PCM on the same spheres, in the median of five tilings. It began from PySCF's orbitals in a small basis, and took from PySCF SMD's surface tensions and any core potentials' integrals.", "charges_and_bond_orders": "Charges, Wiberg's bond orders (both in intrinsic atomic orbitals) and frontier levels are ωB97M-V's in SMD. Atoms are numbered by their lines in that point's own structure, and angles are in degrees.", "free_energies": "A free energy adds to each method's energy the zero-point and thermal terms of a rigid rotor and harmonic oscillator, with Grimme's free-rotor entropy for soft modes, at 1 mol/L. Each state is the lowest arrangement that was found for it, with no symmetry number or entropy of conformers, so values are for one bond. Changes of conformer and of hydrogen bonds, the moves of protons away from an intermediate's centre or within the reactants' and products' complexes, and a metal's uptake of water are all taken to be fast.", "barriers_and_rates": "The barrier is the largest rise in free energy along the path, from the separate reactants, their complex, or any intermediate that is reached before that rise's top. B3LYP-D4, with estimated thermal terms, judges which minima off the path are so reached. But where such a minimum seemed deep enough to raise the barrier, and its way in lay within about 30 kJ/mol of that top, ωB97M-V at 25 °C settles it for all methods. Every method's barrier is along the path that is lowest by ωB97M-V, which needn't be its own lowest. Rates are Eyring's, with no tunnelling or recrossing. The continuum is that of pure water at 25 °C at every temperature, which is a rough stand-in for a hot or concentrated bath, and its own entropy is counted in the energy. Bringing molecules together costs a gas's entropy here, so a barrier from the separate reactants probably grows too fast with temperature, by roughly 15 kJ/mol in 100 K, and these rates give no reliable activation energy."}, "known_errors": "These calculations missed their check against measurements, in every method. On 31 measured rates of molecules in water, ωB97M-V's barriers are 13 kJ/mol (17%) off on average, which is over a hundredfold in rate. It orders 49 of 53 clearly different pairs of molecules' rates rightly, but its differences are about as far off as the measured ones are large. Against 19 etch rates of Si, Ge and their compounds, each taken as one site's barrier, it's 27 kJ/mol (30%) off, and orders only 16 of 21 clear pairs rightly, so it doesn't predict selectivities. Its 22 activation energies are 30 kJ/mol (51%) too low on average. No molecule tested an oxidation, fluoride's attack on Si, or any bond of Si or Ge but Si–O, and nothing tested HfO₂, ZrO₂, a low-k film or any III–V compound but AlN. For Si–O bonds, ωB97M-V's barriers are 13 kJ/mol (19%) too high on average for four methylsiloxanes with H₃O⁺ and OH⁻, but 30 (30%) too low against six etch rates of silica. Water's own path also runs in such a bath, so a barrier above water's doesn't mean that this etchant slows the step. In our own tests, three new searches in place of the one, with an earlier and less thorough way of following them up, moved 102 barriers by 4 kJ/mol (6%) on average, 13 of them by over 10, and by at most 26. Converging and vibrating the structures again in a triple-zeta basis on every atom moved 21 smaller cases' barriers by 1.2 kJ/mol (1.4%) on average, and by at most 4. The forces leave out the grid's response. Adding it, on a finer grid, moved 34 structures' free energies by 0.3 kJ/mol on average (0.4% of a typical barrier), and by at most 3.", "separate_reactants": {"about": "The zero of every level is the cluster alone at 1 mol/L, and the etchant together with its waters at 1 mol/L, each in the continuum.", "cluster": {"centre": "Si6", "centre's_charge": 2.15, "centre's_neighbours": [{"atoms": "Si6–O5", "group": "O(Ge), which leaves", "length_ang": 1.58, "bond_order": 0.82, "charge": -0.99, "hydrogen_bonds_accepted": 0}, {"atoms": "Si6–F7", "group": "F", "length_ang": 1.585, "bond_order": 0.66, "charge": -0.57, "hydrogen_bonds_accepted": 0, "angle_from_the_leaving_atom": 110}, {"atoms": "Si6–F8", "group": "F", "length_ang": 1.587, "bond_order": 0.66, "charge": -0.57, "hydrogen_bonds_accepted": 0, "angle_from_the_leaving_atom": 113}, {"atoms": "Si6–F9", "group": "F", "length_ang": 1.586, "bond_order": 0.66, "charge": -0.57, "hydrogen_bonds_accepted": 0, "angle_from_the_leaving_atom": 113}], "highest_filled_eV": -11.85, "lowest_empty_eV": 0.317}, "etchant_with_its_waters": {"molecules": "H₃PO₄ + 4 H₂O", "highest_filled_eV": -11.133}}, "mechanism": "associative: the centre takes a new group, and the bond breaks afterwards", "lowest_path_found": [{"point": "the reactants' complex", "molecules": "GeSiH₃O₄F₃ + H₃PO₄ + 4 H₂O", "free_energy_at_25_C_kJ_per_mol": {"ωB97M-V": 20.4, "PBE0-D3(BJ)": 15.3, "r²SCAN-D4": 12.1, "LC-ωPBE-D3(BJ)": 20.3, "ωB97M-V in C-PCM": 20.3}, "energy_without_thermal_terms_by_ωB97M-V_kJ_per_mol": -46.6, "centre": "Si6", "centre's_charge": 2.12, "centre's_neighbours": [{"atoms": "Si6–O5", "group": "O(Ge), which leaves", "length_ang": 1.579, "bond_order": 0.82, "charge": -0.99, "hydrogen_bonds_accepted": 0}, {"atoms": "Si6–F7", "group": "F", "length_ang": 1.595, "bond_order": 0.65, "charge": -0.57, "hydrogen_bonds_accepted": 0, "angle_from_the_leaving_atom": 110}, {"atoms": "Si6–F8", "group": "F", "length_ang": 1.587, "bond_order": 0.65, "charge": -0.57, "hydrogen_bonds_accepted": 0, "angle_from_the_leaving_atom": 115}, {"atoms": "Si6–F9", "group": "F", "length_ang": 1.584, "bond_order": 0.66, "charge": -0.57, "hydrogen_bonds_accepted": 0, "angle_from_the_leaving_atom": 113}]}, {"point": "saddle 1", "what": "Between the two ends of its descents, Si6–O14 forms.", "unstable_mode_per_cm": "122i", "that_mode_mostly_changes": ["Si6–O14"], "free_energy_at_25_C_kJ_per_mol": {"ωB97M-V": 34.4, "PBE0-D3(BJ)": 31.7, "r²SCAN-D4": 25.4, "LC-ωPBE-D3(BJ)": 34.7, "ωB97M-V in C-PCM": 44.8}, "energy_without_thermal_terms_by_ωB97M-V_kJ_per_mol": -41.9, "centre": "Si6", "centre's_charge": 2.06, "centre's_neighbours": [{"atoms": "Si6–O5", "group": "O(Ge), which leaves", "length_ang": 1.606, "bond_order": 0.77, "charge": -0.98, "hydrogen_bonds_accepted": 0}, {"atoms": "Si6–F7", "group": "F", "length_ang": 1.597, "bond_order": 0.64, "charge": -0.57, "hydrogen_bonds_accepted": 0, "angle_from_the_leaving_atom": 120}, {"atoms": "Si6–F8", "group": "F", "length_ang": 1.596, "bond_order": 0.64, "charge": -0.57, "hydrogen_bonds_accepted": 0, "angle_from_the_leaving_atom": 118}, {"atoms": "Si6–F9", "group": "F", "length_ang": 1.628, "bond_order": 0.6, "charge": -0.6, "hydrogen_bonds_accepted": 0, "angle_from_the_leaving_atom": 101}, {"atoms": "Si6–O14", "group": "O(P)", "length_ang": 2.286, "bond_order": 0.22, "charge": -1.0, "hydrogen_bonds_accepted": 1, "angle_from_the_leaving_atom": 85}]}, {"point": "intermediate 1", "what": "an adduct", "molecules": "GeSiH₅PO₈F₃⁻ + H₃O⁺ + 3 H₂O", "free_energy_at_25_C_kJ_per_mol": {"ωB97M-V": 1.2, "PBE0-D3(BJ)": -2.1, "r²SCAN-D4": -6.7, "LC-ωPBE-D3(BJ)": -3.1, "ωB97M-V in C-PCM": 10.0}, "energy_without_thermal_terms_by_ωB97M-V_kJ_per_mol": -71.3, "centre": "Si6", "centre's_charge": 2.0, "centre's_neighbours": [{"atoms": "Si6–O5", "group": "O(Ge), which leaves", "length_ang": 1.655, "bond_order": 0.7, "charge": -0.97, "hydrogen_bonds_accepted": 0}, {"atoms": "Si6–F7", "group": "F", "length_ang": 1.628, "bond_order": 0.62, "charge": -0.59, "hydrogen_bonds_accepted": 0, "angle_from_the_leaving_atom": 123}, {"atoms": "Si6–F8", "group": "F", "length_ang": 1.693, "bond_order": 0.51, "charge": -0.6, "hydrogen_bonds_accepted": 1, "angle_from_the_leaving_atom": 91}, {"atoms": "Si6–F9", "group": "F", "length_ang": 1.73, "bond_order": 0.47, "charge": -0.61, "hydrogen_bonds_accepted": 1, "angle_from_the_leaving_atom": 91}, {"atoms": "Si6–O13", "group": "O(P)", "length_ang": 1.679, "bond_order": 0.62, "charge": -0.97, "hydrogen_bonds_accepted": 0, "angle_from_the_leaving_atom": 117}], "imaginary_modes_counted_as_real_per_cm": ["4i"]}, {"point": "saddle 2", "what": "Between the two ends of its descents, Si6–O17 forms.", "unstable_mode_per_cm": "94i", "that_mode_mostly_changes": ["Si6–O17"], "free_energy_at_25_C_kJ_per_mol": {"ωB97M-V": 29.5, "PBE0-D3(BJ)": 32.4, "r²SCAN-D4": 25.6, "LC-ωPBE-D3(BJ)": 29.3, "ωB97M-V in C-PCM": 39.7}, "energy_without_thermal_terms_by_ωB97M-V_kJ_per_mol": -45.5, "centre": "Si6", "centre's_charge": 2.0, "centre's_neighbours": [{"atoms": "Si6–O5", "group": "O(Ge), which leaves", "length_ang": 1.673, "bond_order": 0.67, "charge": -0.97, "hydrogen_bonds_accepted": 0}, {"atoms": "Si6–F7", "group": "F", "length_ang": 1.661, "bond_order": 0.56, "charge": -0.6, "hydrogen_bonds_accepted": 0, "angle_from_the_leaving_atom": 147}, {"atoms": "Si6–F8", "group": "F", "length_ang": 1.666, "bond_order": 0.55, "charge": -0.63, "hydrogen_bonds_accepted": 0, "angle_from_the_leaving_atom": 90}, {"atoms": "Si6–F9", "group": "F", "length_ang": 1.63, "bond_order": 0.59, "charge": -0.61, "hydrogen_bonds_accepted": 0, "angle_from_the_leaving_atom": 109}, {"atoms": "Si6–O14", "group": "O(P)", "length_ang": 1.789, "bond_order": 0.5, "charge": -0.97, "hydrogen_bonds_accepted": 0, "angle_from_the_leaving_atom": 89}, {"atoms": "Si6–O17", "group": "OH₂", "length_ang": 2.938, "bond_order": 0.06, "charge": -0.81, "hydrogen_bonds_accepted": 0, "angle_from_the_leaving_atom": 77}]}, {"point": "intermediate 2", "what": "an adduct", "molecules": "GeSiH₇PO₉F₃⁻ + H₃O⁺ + 2 H₂O", "free_energy_at_25_C_kJ_per_mol": {"ωB97M-V": 17.4, "PBE0-D3(BJ)": 21.4, "r²SCAN-D4": 11.8, "LC-ωPBE-D3(BJ)": 16.2, "ωB97M-V in C-PCM": 30.7}, "energy_without_thermal_terms_by_ωB97M-V_kJ_per_mol": -76.8, "centre": "Si6", "centre's_charge": 1.95, "centre's_neighbours": [{"atoms": "Si6–O5", "group": "O(Ge), which leaves", "length_ang": 1.719, "bond_order": 0.58, "charge": -0.98, "hydrogen_bonds_accepted": 0}, {"atoms": "Si6–F7", "group": "F", "length_ang": 1.727, "bond_order": 0.48, "charge": -0.61, "hydrogen_bonds_accepted": 1, "angle_from_the_leaving_atom": 172}, {"atoms": "Si6–F8", "group": "F", "length_ang": 1.673, "bond_order": 0.53, "charge": -0.64, "hydrogen_bonds_accepted": 0, "angle_from_the_leaving_atom": 92}, {"atoms": "Si6–F9", "group": "F", "length_ang": 1.672, "bond_order": 0.54, "charge": -0.63, "hydrogen_bonds_accepted": 0, "angle_from_the_leaving_atom": 96}, {"atoms": "Si6–O14", "group": "O(P)", "length_ang": 1.797, "bond_order": 0.47, "charge": -0.97, "hydrogen_bonds_accepted": 0, "angle_from_the_leaving_atom": 90}, {"atoms": "Si6–O17", "group": "OH₂", "length_ang": 1.936, "bond_order": 0.37, "charge": -0.69, "hydrogen_bonds_accepted": 0, "angle_from_the_leaving_atom": 87}]}, {"point": "saddle 3", "what": "Between the two ends of its descents, Si6–O14 breaks and H28 moves from O16 to O15.", "unstable_mode_per_cm": "53i", "that_mode_mostly_changes": ["Si6–O14"], "free_energy_at_25_C_kJ_per_mol": {"ωB97M-V": 41.3, "PBE0-D3(BJ)": 42.1, "r²SCAN-D4": 35.2, "LC-ωPBE-D3(BJ)": 40.1, "ωB97M-V in C-PCM": 41.9}, "energy_without_thermal_terms_by_ωB97M-V_kJ_per_mol": -36.5, "centre": "Si6", "centre's_charge": 2.02, "centre's_neighbours": [{"atoms": "Si6–O5", "group": "O(Ge), which leaves", "length_ang": 1.639, "bond_order": 0.71, "charge": -0.98, "hydrogen_bonds_accepted": 0}, {"atoms": "Si6–F7", "group": "F", "length_ang": 1.652, "bond_order": 0.57, "charge": -0.58, "hydrogen_bonds_accepted": 1, "angle_from_the_leaving_atom": 146}, {"atoms": "Si6–F8", "group": "F", "length_ang": 1.617, "bond_order": 0.6, "charge": -0.6, "hydrogen_bonds_accepted": 0, "angle_from_the_leaving_atom": 109}, {"atoms": "Si6–F9", "group": "F", "length_ang": 1.654, "bond_order": 0.57, "charge": -0.61, "hydrogen_bonds_accepted": 0, "angle_from_the_leaving_atom": 95}, {"atoms": "Si6–O14", "group": "O(P)", "length_ang": 2.917, "bond_order": 0.06, "charge": -1.01, "hydrogen_bonds_accepted": 1, "angle_from_the_leaving_atom": 78}, {"atoms": "Si6–O17", "group": "OH₂", "length_ang": 1.887, "bond_order": 0.41, "charge": -0.69, "hydrogen_bonds_accepted": 0, "angle_from_the_leaving_atom": 85}], "other_changing_bonds": [{"atoms": "O15–H28", "length_ang": 1.039, "bond_order": 0.63}, {"atoms": "O16–H28", "length_ang": 1.5, "bond_order": 0.2}]}, {"point": "intermediate 3", "what": "an adduct", "molecules": "GeSiH₅O₅F₃ + H₂PO₄⁻ + H₃O⁺ + 2 H₂O", "free_energy_at_25_C_kJ_per_mol": {"ωB97M-V": 26.0, "PBE0-D3(BJ)": 23.4, "r²SCAN-D4": 15.2, "LC-ωPBE-D3(BJ)": 24.1, "ωB97M-V in C-PCM": 37.3}, "energy_without_thermal_terms_by_ωB97M-V_kJ_per_mol": -58.4, "centre": "Si6", "centre's_charge": 2.03, "centre's_neighbours": [{"atoms": "Si6–O5", "group": "O(Ge), which leaves", "length_ang": 1.65, "bond_order": 0.7, "charge": -0.97, "hydrogen_bonds_accepted": 1}, {"atoms": "Si6–F7", "group": "F", "length_ang": 1.621, "bond_order": 0.61, "charge": -0.59, "hydrogen_bonds_accepted": 0, "angle_from_the_leaving_atom": 122}, {"atoms": "Si6–F8", "group": "F", "length_ang": 1.672, "bond_order": 0.55, "charge": -0.61, "hydrogen_bonds_accepted": 0, "angle_from_the_leaving_atom": 94}, {"atoms": "Si6–F9", "group": "F", "length_ang": 1.616, "bond_order": 0.62, "charge": -0.59, "hydrogen_bonds_accepted": 0, "angle_from_the_leaving_atom": 122}, {"atoms": "Si6–O16", "group": "OH₂", "length_ang": 1.873, "bond_order": 0.42, "charge": -0.7, "hydrogen_bonds_accepted": 0, "angle_from_the_leaving_atom": 87}]}, {"point": "saddle 4", "what": "Between the two ends of its descents, H25 moves from O16 to O13.", "unstable_mode_per_cm": "609i", "that_mode_mostly_changes": ["O16–H25", "O13–H25"], "free_energy_at_25_C_kJ_per_mol": {"ωB97M-V": 34.4, "PBE0-D3(BJ)": 26.9, "r²SCAN-D4": 19.7, "LC-ωPBE-D3(BJ)": 29.2, "ωB97M-V in C-PCM": 45.0}, "energy_without_thermal_terms_by_ωB97M-V_kJ_per_mol": -41.6, "centre": "Si6", "centre's_charge": 2.02, "centre's_neighbours": [{"atoms": "Si6–O5", "group": "O(Ge), which leaves", "length_ang": 1.659, "bond_order": 0.67, "charge": -0.97, "hydrogen_bonds_accepted": 1}, {"atoms": "Si6–F7", "group": "F", "length_ang": 1.63, "bond_order": 0.61, "charge": -0.59, "hydrogen_bonds_accepted": 0, "angle_from_the_leaving_atom": 125}, {"atoms": "Si6–F8", "group": "F", "length_ang": 1.674, "bond_order": 0.55, "charge": -0.63, "hydrogen_bonds_accepted": 0, "angle_from_the_leaving_atom": 94}, {"atoms": "Si6–F9", "group": "F", "length_ang": 1.625, "bond_order": 0.61, "charge": -0.59, "hydrogen_bonds_accepted": 0, "angle_from_the_leaving_atom": 117}, {"atoms": "Si6–O16", "group": "OH", "length_ang": 1.832, "bond_order": 0.47, "charge": -0.76, "hydrogen_bonds_accepted": 2, "angle_from_the_leaving_atom": 88}], "other_changing_bonds": [{"atoms": "O13–H25", "length_ang": 1.188, "bond_order": 0.44}, {"atoms": "O16–H25", "length_ang": 1.223, "bond_order": 0.39}]}, {"point": "intermediate 4", "what": "an adduct", "molecules": "GeSiH₄O₅F₃⁻ + H₃PO₄ + H₃O⁺ + 2 H₂O", "free_energy_at_25_C_kJ_per_mol": {"ωB97M-V": 19.2, "PBE0-D3(BJ)": 15.8, "r²SCAN-D4": 11.1, "LC-ωPBE-D3(BJ)": 17.5, "ωB97M-V in C-PCM": 37.3}, "energy_without_thermal_terms_by_ωB97M-V_kJ_per_mol": -62.9, "centre": "Si6", "centre's_charge": 2.01, "centre's_neighbours": [{"atoms": "Si6–O5", "group": "O(Ge), which leaves", "length_ang": 1.662, "bond_order": 0.68, "charge": -0.97, "hydrogen_bonds_accepted": 0}, {"atoms": "Si6–F7", "group": "F", "length_ang": 1.743, "bond_order": 0.45, "charge": -0.6, "hydrogen_bonds_accepted": 1, "angle_from_the_leaving_atom": 91}, {"atoms": "Si6–F8", "group": "F", "length_ang": 1.632, "bond_order": 0.61, "charge": -0.6, "hydrogen_bonds_accepted": 0, "angle_from_the_leaving_atom": 119}, {"atoms": "Si6–F9", "group": "F", "length_ang": 1.682, "bond_order": 0.53, "charge": -0.64, "hydrogen_bonds_accepted": 0, "angle_from_the_leaving_atom": 92}, {"atoms": "Si6–O18", "group": "OH", "length_ang": 1.682, "bond_order": 0.67, "charge": -0.87, "hydrogen_bonds_accepted": 1, "angle_from_the_leaving_atom": 119}]}, {"point": "saddle 5", "what": "Between the two ends of its descents, H24 moves from O11 to O5.", "unstable_mode_per_cm": "288i", "that_mode_mostly_changes": ["O11–H24", "O5–H24"], "free_energy_at_25_C_kJ_per_mol": {"ωB97M-V": 31.4, "PBE0-D3(BJ)": 24.3, "r²SCAN-D4": 16.2, "LC-ωPBE-D3(BJ)": 27.2, "ωB97M-V in C-PCM": 45.5}, "energy_without_thermal_terms_by_ωB97M-V_kJ_per_mol": -46.9, "centre": "Si6", "centre's_charge": 2.03, "centre's_neighbours": [{"atoms": "Si6–O5", "group": "OH(Ge), which leaves", "length_ang": 1.814, "bond_order": 0.47, "charge": -0.85, "hydrogen_bonds_accepted": 0}, {"atoms": "Si6–F7", "group": "F", "length_ang": 1.672, "bond_order": 0.56, "charge": -0.63, "hydrogen_bonds_accepted": 0, "angle_from_the_leaving_atom": 178}, {"atoms": "Si6–F8", "group": "F", "length_ang": 1.627, "bond_order": 0.6, "charge": -0.58, "hydrogen_bonds_accepted": 0, "angle_from_the_leaving_atom": 88}, {"atoms": "Si6–F9", "group": "F", "length_ang": 1.623, "bond_order": 0.61, "charge": -0.59, "hydrogen_bonds_accepted": 0, "angle_from_the_leaving_atom": 88}, {"atoms": "Si6–O16", "group": "OH", "length_ang": 1.677, "bond_order": 0.67, "charge": -0.85, "hydrogen_bonds_accepted": 2, "angle_from_the_leaving_atom": 89}], "other_changing_bonds": [{"atoms": "O5–H24", "length_ang": 1.136, "bond_order": 0.48}, {"atoms": "O11–H24", "length_ang": 1.292, "bond_order": 0.34}]}, {"point": "intermediate 5", "what": "an adduct", "molecules": "GeSiH₅O₅F₃ + H₃PO₄ + 3 H₂O", "free_energy_at_25_C_kJ_per_mol": {"ωB97M-V": 27.5, "PBE0-D3(BJ)": 24.5, "r²SCAN-D4": 18.8, "LC-ωPBE-D3(BJ)": 27.4, "ωB97M-V in C-PCM": 36.5}, "energy_without_thermal_terms_by_ωB97M-V_kJ_per_mol": -50.5, "centre": "Si6", "centre's_charge": 2.03, "centre's_neighbours": [{"atoms": "Si6–O5", "group": "OH(Ge), which leaves", "length_ang": 1.926, "bond_order": 0.38, "charge": -0.81, "hydrogen_bonds_accepted": 0}, {"atoms": "Si6–F7", "group": "F", "length_ang": 1.624, "bond_order": 0.6, "charge": -0.59, "hydrogen_bonds_accepted": 0, "angle_from_the_leaving_atom": 84}, {"atoms": "Si6–F8", "group": "F", "length_ang": 1.658, "bond_order": 0.56, "charge": -0.63, "hydrogen_bonds_accepted": 0, "angle_from_the_leaving_atom": 173}, {"atoms": "Si6–F9", "group": "F", "length_ang": 1.63, "bond_order": 0.58, "charge": -0.59, "hydrogen_bonds_accepted": 0, "angle_from_the_leaving_atom": 84}, {"atoms": "Si6–O18", "group": "OH", "length_ang": 1.624, "bond_order": 0.79, "charge": -0.93, "hydrogen_bonds_accepted": 0, "angle_from_the_leaving_atom": 92}]}, {"point": "saddle 6", "what": "Between the two ends of its descents, Si6–O5 breaks.", "unstable_mode_per_cm": "95i", "that_mode_mostly_changes": ["O5–Si6"], "free_energy_at_25_C_kJ_per_mol": {"ωB97M-V": 30.0, "PBE0-D3(BJ)": 25.5, "r²SCAN-D4": 20.6, "LC-ωPBE-D3(BJ)": 32.0, "ωB97M-V in C-PCM": 32.7}, "energy_without_thermal_terms_by_ωB97M-V_kJ_per_mol": -44.5, "centre": "Si6", "centre's_charge": 2.06, "centre's_neighbours": [{"atoms": "Si6–O5", "group": "OH(Ge), which leaves", "length_ang": 2.223, "bond_order": 0.23, "charge": -0.82, "hydrogen_bonds_accepted": 0}, {"atoms": "Si6–F7", "group": "F", "length_ang": 1.604, "bond_order": 0.63, "charge": -0.58, "hydrogen_bonds_accepted": 0, "angle_from_the_leaving_atom": 79}, {"atoms": "Si6–F8", "group": "F", "length_ang": 1.628, "bond_order": 0.59, "charge": -0.61, "hydrogen_bonds_accepted": 0, "angle_from_the_leaving_atom": 173}, {"atoms": "Si6–F9", "group": "F", "length_ang": 1.611, "bond_order": 0.61, "charge": -0.57, "hydrogen_bonds_accepted": 1, "angle_from_the_leaving_atom": 80}, {"atoms": "Si6–O18", "group": "OH", "length_ang": 1.602, "bond_order": 0.83, "charge": -0.92, "hydrogen_bonds_accepted": 0, "angle_from_the_leaving_atom": 88}]}, {"point": "the products' complex", "molecules": "GeH₄O₄ + SiHOF₃ + H₃PO₄ + 3 H₂O", "free_energy_at_25_C_kJ_per_mol": {"ωB97M-V": 26.6, "PBE0-D3(BJ)": 21.8, "r²SCAN-D4": 17.1, "LC-ωPBE-D3(BJ)": 29.0, "ωB97M-V in C-PCM": 25.5}, "energy_without_thermal_terms_by_ωB97M-V_kJ_per_mol": -46.4, "centre": "Si6", "centre's_charge": 2.1, "centre's_neighbours": [{"atoms": "Si6–O5", "group": "OH(Ge), which leaves", "length_ang": 2.712, "bond_order": 0.09, "charge": -0.85, "hydrogen_bonds_accepted": 0}, {"atoms": "Si6–F7", "group": "F", "length_ang": 1.591, "bond_order": 0.64, "charge": -0.57, "hydrogen_bonds_accepted": 0}, {"atoms": "Si6–F8", "group": "F", "length_ang": 1.604, "bond_order": 0.63, "charge": -0.59, "hydrogen_bonds_accepted": 0}, {"atoms": "Si6–F9", "group": "F", "length_ang": 1.591, "bond_order": 0.64, "charge": -0.57, "hydrogen_bonds_accepted": 0}, {"atoms": "Si6–O18", "group": "OH", "length_ang": 1.584, "bond_order": 0.86, "charge": -0.93, "hydrogen_bonds_accepted": 0}]}], "barrier": {"at_25_C_kJ_per_mol": {"ωB97M-V": 41.3, "PBE0-D3(BJ)": 44.2, "r²SCAN-D4": 41.9, "LC-ωPBE-D3(BJ)": 43.3, "ωB97M-V in C-PCM": 45.5}, "range_over_the_methods_kJ_per_mol": 4.2, "that_range_as_percent_of_ωB97M-V's_barrier": 10, "by_ωB97M-V_it_runs": "from the separate reactants to saddle 3", "its_parts_by_ωB97M-V_kJ_per_mol": {"energy_in_a_vacuum": -41.7, "the_continuum": 5.2, "zero_point_energy": 11.7, "thermal_enthalpy": -5.4, "minus_T_times_entropy": 71.5}, "the_same_rise_by_the_structures'_B3LYP-D4_kJ_per_mol": 30.5, "the_same_rise_in_repeats_kJ_per_mol": {"ωB97M-V/def2-QZVPPD": 46.2, "ωB97M-V by Psi4": 41.6}}, "rates": [{"celsius": 25, "barrier_by_ωB97M-V_kJ_per_mol": 41.3, "log10_of_the_rate_per_second_with_1_mol_per_L_of_etchant": {"ωB97M-V": 5.6, "PBE0-D3(BJ)": 5.0, "r²SCAN-D4": 5.5, "LC-ωPBE-D3(BJ)": 5.2, "ωB97M-V in C-PCM": 4.8}, "log10_of_the_dilute_rate_constant_from_the_separate_reactants_by_ωB97M-V_L_per_mol_s": 5.6}, {"celsius": 80, "barrier_by_ωB97M-V_kJ_per_mol": 54.5, "log10_of_the_rate_per_second_with_1_mol_per_L_of_etchant": {"ωB97M-V": 4.8, "PBE0-D3(BJ)": 4.7, "r²SCAN-D4": 5.7, "LC-ωPBE-D3(BJ)": 5.0, "ωB97M-V in C-PCM": 4.0}}, {"celsius": 160, "barrier_by_ωB97M-V_kJ_per_mol": 73.9, "log10_of_the_rate_per_second_with_1_mol_per_L_of_etchant": {"ωB97M-V": 4.0, "PBE0-D3(BJ)": 3.9, "r²SCAN-D4": 4.8, "LC-ωPBE-D3(BJ)": 4.2, "ωB97M-V in C-PCM": 3.3}}], "another_path": {"mechanism": "associative: the centre takes a new group, and the bond breaks afterwards", "points": ["the reactants' complex", {"point": "saddle 7", "what": "Between the two ends of its descents, Si6–O16 forms.", "unstable_mode_per_cm": "167i", "that_mode_mostly_changes": ["Si6–O16"], "free_energy_at_25_C_kJ_per_mol": {"ωB97M-V": 45.5, "PBE0-D3(BJ)": 40.5, "r²SCAN-D4": 34.8, "LC-ωPBE-D3(BJ)": 46.0, "ωB97M-V in C-PCM": 58.1}, "energy_without_thermal_terms_by_ωB97M-V_kJ_per_mol": -38.9, "centre": "Si6", "centre's_charge": 2.06, "centre's_neighbours": [{"atoms": "Si6–O5", "group": "O(Ge), which leaves", "length_ang": 1.617, "bond_order": 0.75, "charge": -0.98, "hydrogen_bonds_accepted": 1}, {"atoms": "Si6–F7", "group": "F", "length_ang": 1.598, "bond_order": 0.64, "charge": -0.57, "hydrogen_bonds_accepted": 0, "angle_from_the_leaving_atom": 121}, {"atoms": "Si6–F8", "group": "F", "length_ang": 1.626, "bond_order": 0.6, "charge": -0.6, "hydrogen_bonds_accepted": 0, "angle_from_the_leaving_atom": 102}, {"atoms": "Si6–F9", "group": "F", "length_ang": 1.596, "bond_order": 0.65, "charge": -0.57, "hydrogen_bonds_accepted": 0, "angle_from_the_leaving_atom": 116}, {"atoms": "Si6–O16", "group": "OH₂", "length_ang": 2.261, "bond_order": 0.23, "charge": -0.7, "hydrogen_bonds_accepted": 1, "angle_from_the_leaving_atom": 83}]}, "intermediate 3", "saddle 4", "intermediate 4", "saddle 5", "intermediate 5", "saddle 6", "the products' complex"], "barrier_at_25_C_kJ_per_mol": {"ωB97M-V": 45.5, "PBE0-D3(BJ)": 42.6, "r²SCAN-D4": 41.5, "LC-ωPBE-D3(BJ)": 49.1, "ωB97M-V in C-PCM": 58.1}}, "other_minima": [{"point": "intermediate 6", "what": "an adduct", "molecules": "GeSiH₇PO₉F₃⁻ + H₃O⁺ + 2 H₂O", "free_energy_at_25_C_kJ_per_mol": {"ωB97M-V": 26.0, "PBE0-D3(BJ)": 28.9, "r²SCAN-D4": 17.9, "LC-ωPBE-D3(BJ)": 23.0, "ωB97M-V in C-PCM": 43.2}, "energy_without_thermal_terms_by_ωB97M-V_kJ_per_mol": -67.3, "centre": "Si6", "centre's_charge": 1.95, "centre's_neighbours": [{"atoms": "Si6–O5", "group": "OH(Ge), which leaves", "length_ang": 1.902, "bond_order": 0.38, "charge": -0.8, "hydrogen_bonds_accepted": 0}, {"atoms": "Si6–F7", "group": "F", "length_ang": 1.67, "bond_order": 0.54, "charge": -0.63, "hydrogen_bonds_accepted": 0, "angle_from_the_leaving_atom": 87}, {"atoms": "Si6–F8", "group": "F", "length_ang": 1.67, "bond_order": 0.54, "charge": -0.63, "hydrogen_bonds_accepted": 0, "angle_from_the_leaving_atom": 179}, {"atoms": "Si6–F9", "group": "F", "length_ang": 1.709, "bond_order": 0.5, "charge": -0.62, "hydrogen_bonds_accepted": 1, "angle_from_the_leaving_atom": 88}, {"atoms": "Si6–O14", "group": "O(P)", "length_ang": 1.797, "bond_order": 0.49, "charge": -0.97, "hydrogen_bonds_accepted": 0, "angle_from_the_leaving_atom": 88}, {"atoms": "Si6–O17", "group": "OH", "length_ang": 1.767, "bond_order": 0.53, "charge": -0.86, "hydrogen_bonds_accepted": 1, "angle_from_the_leaving_atom": 85}]}], "ways_into_side_wells": [{"from": "intermediate 2", "to": "intermediate 6", "point": "saddle 8", "what": "Between the two ends of its descents, H30 moves from O17 to O15 and H31 moves from O18 to O5.", "unstable_mode_per_cm": "227i", "that_mode_mostly_changes": ["O17–H30", "O15–H30"], "free_energy_at_25_C_kJ_per_mol": {"ωB97M-V": 29.0, "PBE0-D3(BJ)": 30.9, "r²SCAN-D4": 19.7, "LC-ωPBE-D3(BJ)": 24.3, "ωB97M-V in C-PCM": 31.5}, "energy_without_thermal_terms_by_ωB97M-V_kJ_per_mol": -42.3, "centre": "Si6", "centre's_charge": 1.95, "centre's_neighbours": [{"atoms": "Si6–O5", "group": "OH(Ge), which leaves", "length_ang": 1.863, "bond_order": 0.41, "charge": -0.81, "hydrogen_bonds_accepted": 0}, {"atoms": "Si6–F7", "group": "F", "length_ang": 1.666, "bond_order": 0.54, "charge": -0.63, "hydrogen_bonds_accepted": 0, "angle_from_the_leaving_atom": 88}, {"atoms": "Si6–F8", "group": "F", "length_ang": 1.673, "bond_order": 0.54, "charge": -0.63, "hydrogen_bonds_accepted": 0, "angle_from_the_leaving_atom": 178}, {"atoms": "Si6–F9", "group": "F", "length_ang": 1.696, "bond_order": 0.51, "charge": -0.62, "hydrogen_bonds_accepted": 1, "angle_from_the_leaving_atom": 89}, {"atoms": "Si6–O14", "group": "O(P)", "length_ang": 1.817, "bond_order": 0.47, "charge": -0.96, "hydrogen_bonds_accepted": 0, "angle_from_the_leaving_atom": 87}, {"atoms": "Si6–O17", "group": "OH", "length_ang": 1.788, "bond_order": 0.5, "charge": -0.81, "hydrogen_bonds_accepted": 1, "angle_from_the_leaving_atom": 86}], "other_changing_bonds": [{"atoms": "O5–H31", "length_ang": 1.079, "bond_order": 0.56}, {"atoms": "O15–H30", "length_ang": 1.113, "bond_order": 0.52}, {"atoms": "O17–H30", "length_ang": 1.325, "bond_order": 0.31}, {"atoms": "O18–H31", "length_ang": 1.397, "bond_order": 0.27}]}], "net_reaction": {"about": "That bond's reaction with the neutral reagent, between separate molecules in the continuum with no explicit water, each at 1 mol/L but for water, which is pure. Against eight measured equilibria, ωB97M-V's net reactions are 28 kJ/mol (109%) too favourable for the four in which HF replaces a borate's OH, and 6 (47%) off on average for the rest.", "smiles": "O + [OH][Ge]([OH])([OH])[O][Si](F)(F)F >> O[Si](F)(F)F + [OH][Ge]([OH])([OH])[OH]", "free_energy_at_25_C_kJ_per_mol": {"ωB97M-V": -3.4, "PBE0-D3(BJ)": -3.8, "r²SCAN-D4": -5.0, "LC-ωPBE-D3(BJ)": -2.1, "CCSD(T)": -3.6, "ωB97M-V in C-PCM": -3.0}, "energy_without_thermal_terms_by_ωB97M-V_kJ_per_mol": 14.2}, "other_saddles_or_held_points": {"about": "These are the structures' own B3LYP-D4 energies, with no thermal terms, above the reactants' complex. None is on the paths above.", "list": [{"between": ["intermediate 4", "a side reaction's product"], "is_a_saddle": true, "energy_kJ_per_mol": 21.0, "changing_bonds_ang": ["Ge–O 2.79", "Si–O 2.43"]}]}, "starts_in_the_search": 9702, "doubts": ["Some of these results are doubtful; see the notes after them."], "series": ["SiF₃ bound to a glass's dopant through O, in which what changes is the group that leaves", "SiF₃–OGe(OH)₃ with each etchant"], "structures_ang": {"the separate cluster": ["O -0.639 -1.499 -1.902", "Ge 0.127 -1.012 -0.395", "O -0.055 -2.439 0.616", "O 1.752 -0.330 -0.516", "O -0.787 0.347 0.323", "Si -0.671 1.840 0.829", "F -2.100 2.400 1.221", "F -0.073 2.823 -0.263", "F 0.247 1.987 2.114", "H -0.573 -0.823 -2.597", "H 0.378 -2.349 1.482", "H 2.395 -0.945 -0.910"], "the reactants' complex": ["O 3.631 1.902 -1.095", "Ge 2.018 1.246 -0.788", "O 1.102 2.651 -0.293", "O 1.313 0.376 -2.145", "O 2.168 0.062 0.553", "Si 1.978 -0.141 2.108", "F 3.329 0.206 2.880", "F 0.888 0.797 2.780", "F 1.676 -1.646 2.502", "O 1.779 -2.203 -2.030", "O -2.265 -2.807 1.099", "P -1.194 -2.030 0.214", "O -0.691 -0.787 1.033", "O -2.099 -1.536 -0.944", "O -0.032 -2.878 -0.154", "O -1.585 2.445 -0.258", "O -1.421 0.518 -2.181", "O -2.438 0.974 1.904", "H 4.266 1.227 -1.389", "H 0.115 2.533 -0.269", "H 1.517 -0.614 -2.130", "H 1.107 -2.497 -1.361", "H 1.550 -2.669 -2.848", "H -1.881 -3.346 1.812", "H -1.389 -0.151 1.377", "H -1.798 -0.664 -1.472", "H -1.951 2.024 0.555", "H -2.051 3.289 -0.363", "H -1.576 1.264 -1.551", "H -0.436 0.472 -2.254", "H -3.368 0.694 1.903", "H -2.261 1.291 2.805"], "saddle 1": ["O -0.886 2.590 -0.586", "Ge -0.076 1.390 -1.583", "O 1.517 0.906 -0.983", "O 0.251 2.088 -3.170", "O -1.095 -0.057 -1.802", "Si -2.315 -0.893 -1.175", "F -3.286 -0.212 -0.105", "F -2.153 -2.476 -1.052", "F -3.357 -0.897 -2.426", "O 0.928 1.195 2.919", "O 1.299 -1.690 -0.035", "P 0.205 -1.731 1.122", "O -0.244 -3.259 1.244", "O -1.036 -0.969 0.718", "O 0.888 -1.270 2.377", "O 0.687 -2.424 -2.456", "O -1.405 1.453 1.829", "O 2.450 2.297 1.187", "H -1.116 2.252 0.318", "H 1.529 -0.016 -0.633", "H -0.524 2.522 -3.563", "H 0.972 0.174 2.728", "H -0.005 1.438 2.607", "H 3.392 2.097 1.308", "H 0.457 -3.862 1.546", "H 2.184 1.835 0.353", "H 0.282 -1.612 -2.805", "H 1.478 -2.567 -3.000", "H -2.236 1.587 2.310", "H -1.408 0.518 1.494", "H 1.579 1.649 2.259", "H 1.043 -2.055 -0.946"], "intermediate 1": ["O 1.746 1.273 0.846", "Ge 1.450 0.247 2.301", "O 0.775 1.158 3.653", "O 2.953 -0.392 2.960", "O 0.433 -1.044 1.669", "Si -1.074 -0.969 0.990", "F -2.414 -1.530 1.726", "F -0.867 -2.493 0.281", "F -1.380 0.557 1.744", "O 0.198 -3.113 -2.143", "O -0.361 2.115 -0.552", "P -1.214 1.059 -1.342", "O -1.203 -0.280 -0.536", "O -2.659 1.638 -1.354", "O -0.745 0.816 -2.735", "O 2.899 -0.158 -1.272", "O 1.150 -0.893 -2.993", "O -3.543 2.097 1.026", "H 2.486 0.344 -0.532", "H 3.326 -0.921 -0.852", "H 3.490 -0.858 2.297", "H -3.065 1.842 -0.436", "H -0.224 -2.918 -1.278", "H 0.463 1.804 -0.075", "H -0.150 1.402 3.476", "H 1.857 -0.611 -2.301", "H 2.317 2.039 1.028", "H -4.399 1.678 1.208", "H -0.514 -3.454 -2.707", "H 0.761 -1.792 -2.681", "H -2.883 1.564 1.515", "H 0.393 -0.207 -2.932"], "saddle 2": ["O 1.020 -2.291 -0.727", "Ge 0.700 -1.683 0.935", "O 1.436 -2.780 2.118", "O 1.490 -0.121 1.183", "O -1.022 -1.625 1.242", "Si -2.306 -1.073 0.322", "F -3.412 0.138 0.063", "F -3.374 -1.753 1.406", "F -2.590 -2.137 -0.879", "O 0.093 2.138 1.530", "O -2.526 1.167 -2.381", "P -1.169 1.120 -1.564", "O -1.203 2.407 -0.673", "O -1.144 -0.113 -0.639", "O -0.052 1.107 -2.556", "O 1.883 -0.478 -2.361", "O -2.187 0.879 2.514", "O 3.474 0.600 -0.583", "H 1.563 -3.098 -0.727", "H 0.940 -3.609 2.223", "H 2.234 0.074 0.561", "H 0.670 1.335 1.437", "H 0.649 2.854 1.873", "H -3.319 1.092 -1.817", "H -0.656 2.358 0.188", "H 4.359 0.209 -0.489", "H 2.563 -0.017 -1.775", "H 1.083 0.182 -2.466", "H -2.944 1.386 2.187", "H -1.406 1.416 2.263", "H 3.614 1.561 -0.620", "H 1.539 -1.244 -1.790"], "intermediate 2": ["O 0.725 -2.164 3.265", "Ge 0.412 -1.314 1.733", "O 1.461 0.131 1.653", "O 1.099 -2.396 0.489", "O -1.290 -0.972 1.634", "Si -2.292 -0.476 0.328", "F -3.264 0.244 -0.905", "F -3.682 -0.790 1.205", "F -2.316 -1.954 -0.453", "O 0.078 2.400 1.170", "O 0.173 -0.233 -2.882", "P -0.361 0.800 -1.820", "O -1.607 1.460 -2.523", "O -0.829 0.038 -0.580", "O 0.677 1.837 -1.489", "O 2.762 0.673 -0.505", "O -2.313 1.286 1.131", "O 2.222 -1.515 -1.778", "H 0.183 -1.822 3.994", "H 0.941 0.977 1.644", "H 0.713 -3.288 0.507", "H 0.351 2.444 0.224", "H 0.236 3.275 1.556", "H 0.967 -0.762 -2.570", "H -2.449 1.117 -2.134", "H 2.823 -2.138 -2.216", "H 2.353 0.410 0.398", "H 2.022 1.236 -0.934", "H -2.943 1.899 0.719", "H -1.428 1.763 1.176", "H 1.826 -1.979 -0.992", "H 2.749 -0.187 -1.046"], "saddle 3": ["O 1.315 -0.590 2.385", "Ge 0.423 -1.842 1.471", "O 0.987 -2.003 -0.192", "O 0.609 -3.448 2.185", "O -1.204 -1.207 1.589", "Si -2.629 -0.925 0.831", "F -3.377 -0.193 -0.447", "F -3.833 -1.204 1.873", "F -2.670 -2.374 0.036", "O 0.028 1.694 1.712", "O -1.950 1.714 -1.973", "P -0.533 1.024 -1.796", "O 0.346 1.944 -0.878", "O -0.697 -0.363 -1.282", "O 0.107 1.175 -3.203", "O 2.564 0.547 -3.307", "O -2.415 0.844 1.452", "O 3.173 -0.361 -0.825", "H 2.281 -0.682 2.337", "H 0.406 -1.410 -0.754", "H 0.495 -3.450 3.150", "H 0.606 0.964 2.053", "H 0.198 2.479 2.257", "H -2.667 1.198 -1.550", "H 0.228 1.852 0.119", "H 3.099 0.376 -0.200", "H 3.128 1.318 -3.478", "H 1.117 0.939 -3.261", "H -2.936 1.550 1.035", "H -1.474 1.189 1.613", "H 2.458 -0.982 -0.556", "H 2.817 0.228 -2.397"], "intermediate 3": ["O -0.559 -3.495 -1.152", "Ge -0.437 -1.878 -0.459", "O -0.823 -1.918 1.264", "O -1.563 -0.923 -1.429", "O 1.201 -1.153 -0.617", "Si 2.540 -1.555 0.260", "F 2.588 -1.400 1.874", "F 2.138 -3.174 0.370", "F 3.957 -1.880 -0.443", "O -0.344 0.648 2.148", "O 1.136 1.155 -2.211", "P 0.404 2.074 -1.131", "O 1.104 1.921 0.203", "O 0.589 3.533 -1.728", "O -1.077 1.791 -1.141", "O 3.023 0.251 0.135", "O -2.476 1.502 0.960", "O -3.843 -0.520 0.163", "H 0.074 -4.116 -0.753", "H -0.655 -1.034 1.677", "H -1.394 0.052 -1.374", "H 0.269 1.114 1.523", "H -0.068 0.888 3.046", "H 1.257 0.237 -1.872", "H 2.283 0.962 0.224", "H 1.501 3.873 -1.706", "H -1.754 1.158 1.584", "H 3.812 0.551 0.616", "H -1.945 1.713 0.102", "H -3.083 0.710 0.708", "H -4.652 -0.279 -0.316", "H -3.201 -0.808 -0.526"], "saddle 4": ["O -0.564 -3.166 -1.933", "Ge -0.535 -1.800 -0.814", "O -0.974 -2.371 0.798", "O -1.667 -0.644 -1.524", "O 1.056 -0.997 -0.714", "Si 2.451 -1.330 0.121", "F 2.517 -2.140 1.533", "F 2.746 -2.751 -0.713", "F 3.822 -0.660 -0.438", "O -0.317 -0.204 2.404", "O 1.217 1.262 -2.261", "P 0.572 2.240 -1.189", "O 1.422 2.235 0.079", "O 0.674 3.661 -1.871", "O -0.885 1.932 -0.992", "O 2.134 0.176 1.114", "O -1.996 1.387 1.252", "O -3.751 -0.208 0.278", "H -0.125 -3.957 -1.579", "H -0.815 -1.673 1.479", "H -1.380 0.297 -1.400", "H 0.597 -0.023 2.083", "H -0.273 -0.216 3.373", "H 1.231 0.331 -1.928", "H 1.782 1.216 0.575", "H 1.576 4.008 -1.991", "H -1.340 0.793 1.758", "H 2.822 0.392 1.765", "H -1.518 1.680 0.397", "H -2.762 0.779 0.929", "H -4.527 0.230 -0.105", "H -3.193 -0.481 -0.486"], "intermediate 4": ["O 3.042 -0.326 2.660", "Ge 2.132 0.149 1.222", "O 1.887 1.922 1.169", "O 0.561 -0.668 1.377", "O 3.004 -0.388 -0.207", "Si 2.555 -0.434 -1.807", "F 1.143 0.527 -1.458", "F 3.040 0.765 -2.803", "F 3.907 -1.342 -2.227", "O -0.306 -2.260 -0.530", "O -0.381 3.036 0.477", "P -1.615 2.132 0.154", "O -1.595 1.049 1.310", "O -1.313 1.362 -1.200", "O -2.877 2.883 0.036", "O -3.597 -0.636 1.330", "O -2.526 -1.258 -1.166", "O 1.501 -1.639 -2.321", "H 3.992 -0.132 2.593", "H 2.192 2.360 1.983", "H -0.191 -0.028 1.430", "H 0.022 -1.710 0.253", "H -3.018 -1.148 -0.321", "H 0.486 2.581 0.729", "H -2.388 0.421 1.341", "H -0.389 1.009 -1.301", "H -3.570 -1.289 2.048", "H -4.476 -0.226 1.383", "H -1.242 -1.867 -0.805", "H -2.265 -0.345 -1.401", "H 0.345 -2.068 -1.283", "H 1.940 -2.432 -2.666"], "saddle 5": ["O -0.895 -2.404 0.531", "Ge -0.443 -1.719 -1.020", "O -1.581 -0.513 -1.643", "O -0.396 -3.111 -2.099", "O 1.168 -0.888 -0.927", "Si 2.645 -1.287 0.047", "F 4.008 -1.694 0.927", "F 2.114 -2.823 0.111", "F 3.545 -0.818 -1.220", "O -0.356 -0.429 2.348", "O 1.253 1.385 -1.765", "P 0.492 2.343 -0.860", "O 1.174 2.351 0.572", "O 0.640 3.834 -1.371", "O -0.984 2.059 -0.761", "O 2.172 -0.130 1.165", "O -2.119 1.191 1.348", "O -3.750 -0.382 0.141", "H -0.778 -1.756 1.269", "H -1.357 0.417 -1.384", "H -0.315 -2.862 -3.034", "H 0.561 -0.257 2.038", "H -0.307 -0.562 3.308", "H 1.202 0.155 -1.375", "H 1.558 1.471 0.831", "H 1.556 4.139 -1.500", "H -1.433 0.590 1.798", "H 2.805 -0.012 1.893", "H -1.641 1.611 0.540", "H -2.833 0.577 0.937", "H -4.540 0.060 -0.210", "H -3.165 -0.537 -0.634"], "intermediate 5": ["O -0.689 -1.816 -1.941", "Ge 0.492 -1.940 -0.654", "O 1.358 -3.424 -1.037", "O -0.174 -1.988 0.985", "O 1.608 -0.499 -0.704", "Si 3.274 -0.157 0.201", "F 3.672 0.615 -1.171", "F 4.802 0.028 0.818", "F 3.381 -1.783 0.265", "O -1.967 0.569 -2.015", "O -0.101 0.511 1.941", "P -1.099 1.533 1.510", "O -2.337 0.942 0.770", "O -1.731 2.333 2.718", "O -0.508 2.648 0.586", "O -2.885 -1.495 1.156", "O 0.452 1.630 -1.625", "O 2.536 0.652 1.399", "H -1.202 -0.967 -1.952", "H 2.150 -3.544 -0.488", "H -0.119 -1.085 1.405", "H -2.680 0.750 -2.646", "H -0.071 2.322 -0.265", "H -2.309 0.795 -1.126", "H -2.591 -0.053 0.958", "H 1.189 0.331 -1.115", "H -3.417 -1.841 0.421", "H -1.991 -1.897 1.049", "H 0.900 2.175 -2.291", "H -0.413 1.332 -2.009", "H -1.089 2.700 3.353", "H 1.555 0.624 1.502"], "saddle 6": ["O -0.727 -2.521 -1.538", "Ge 0.489 -2.048 -0.332", "O 1.737 -3.290 -0.178", "O -0.440 -1.857 1.156", "O 1.303 -0.524 -0.790", "Si 3.296 0.307 -0.262", "F 2.893 1.252 -1.493", "F 4.810 0.873 -0.063", "F 3.723 -1.190 -0.678", "O -2.464 -0.391 -1.884", "O 0.241 0.526 2.152", "P -0.633 1.724 1.962", "O -2.151 1.406 1.944", "O -0.398 2.716 3.167", "O -0.266 2.573 0.696", "O -2.930 -0.679 0.804", "O -0.428 1.322 -1.572", "O 2.722 0.585 1.207", "H -0.336 -2.915 -2.337", "H 2.622 -2.937 -0.377", "H -0.177 -1.012 1.615", "H -3.085 -0.413 -2.628", "H -0.368 2.109 -0.200", "H -1.931 -1.218 -1.936", "H -2.482 0.533 1.444", "H 0.673 0.183 -1.121", "H -2.938 -0.522 -0.171", "H -2.154 -1.271 0.933", "H -1.252 0.800 -1.771", "H -0.212 1.831 -2.369", "H -0.903 3.548 3.145", "H 1.767 0.504 1.473"], "the products' complex": ["O -1.159 -1.233 -2.775", "Ge 0.124 -1.536 -1.599", "O 1.022 -2.885 -2.316", "O -0.593 -1.997 -0.033", "O 1.225 -0.162 -1.385", "Si 3.659 -0.049 -0.195", "F 3.248 1.439 -0.579", "F 5.178 0.118 0.295", "F 3.843 -0.928 -1.508", "O -2.598 0.829 -1.616", "O 0.471 -0.468 1.895", "P -0.149 0.816 2.350", "O -1.706 0.727 2.420", "O 0.315 1.271 3.789", "O 0.278 2.068 1.531", "O -2.871 -0.710 0.626", "O -0.297 2.061 -0.966", "O 2.893 -0.734 1.010", "H -1.738 -0.490 -2.474", "H 1.735 -3.204 -1.739", "H -0.165 -1.491 0.708", "H -3.377 1.265 -1.994", "H 0.023 2.083 0.540", "H -2.904 0.346 -0.813", "H -2.182 0.140 1.731", "H 0.732 0.686 -1.255", "H -3.625 -1.250 0.909", "H -2.157 -1.336 0.336", "H -0.155 2.888 -1.451", "H -1.199 1.725 -1.217", "H 0.194 0.608 4.491", "H 1.936 -0.596 1.283"], "saddle 7": ["O -0.825 -2.442 0.698", "Ge -0.459 -1.773 -0.885", "O -1.584 -0.562 -1.495", "O -0.446 -3.185 -1.942", "O 1.163 -0.989 -0.819", "Si 2.617 -1.362 -0.217", "F 2.751 -2.190 1.143", "F 3.104 -2.547 -1.218", "F 3.783 -0.318 -0.530", "O -0.290 -0.421 2.456", "O 1.161 1.510 -2.162", "P 0.508 2.410 -1.009", "O 1.387 2.477 0.200", "O 0.520 3.855 -1.679", "O -0.916 1.935 -0.787", "O 2.086 0.217 1.312", "O -1.960 1.263 1.424", "O -3.729 -0.226 0.287", "H -0.688 -1.772 1.416", "H -1.308 0.375 -1.282", "H -0.404 -2.948 -2.884", "H 0.626 -0.186 2.157", "H -0.256 -0.523 3.419", "H 1.184 0.561 -1.910", "H 1.855 1.110 0.902", "H -0.104 3.971 -2.415", "H -1.303 0.635 1.888", "H 2.800 0.389 1.947", "H -1.488 1.609 0.573", "H -2.720 0.673 1.070", "H -3.945 -1.037 0.775", "H -3.121 -0.509 -0.434"], "intermediate 6": ["O 1.793 -0.123 -2.506", "Ge 0.436 -0.935 -1.695", "O -0.860 0.220 -2.086", "O 0.225 -2.568 -2.316", "O 0.824 -1.034 0.064", "Si -0.274 -2.067 1.226", "F 1.062 -2.237 2.213", "F -1.265 -2.968 2.223", "F 0.189 -3.441 0.321", "O -0.336 2.542 -0.928", "O -2.172 1.108 3.267", "P -1.458 0.741 1.902", "O -0.632 1.938 1.532", "O -0.655 -0.546 2.105", "O -2.586 0.433 0.853", "O 2.192 2.331 -1.355", "O -1.546 -1.732 0.047", "O 1.983 0.977 1.086", "H 2.595 -0.671 -2.538", "H -1.724 -0.104 -1.776", "H 0.136 -3.185 -1.559", "H 0.674 2.581 -1.097", "H -0.636 1.712 -1.413", "H -2.740 0.410 3.638", "H -0.470 2.337 0.073", "H 1.180 1.439 1.410", "H 2.192 1.513 -1.908", "H 2.278 1.523 0.326", "H -2.092 -2.501 -0.169", "H -2.366 -0.465 0.410", "H 1.344 -0.229 0.475", "H 2.709 3.001 -1.828"], "saddle 8": ["O -0.598 0.389 -2.125", "Ge 0.263 -1.093 -1.662", "O -0.503 -2.624 -2.078", "O 1.845 -1.013 -2.474", "O 0.497 -0.958 0.110", "Si -0.693 -1.611 1.388", "F 0.613 -1.817 2.401", "F -1.788 -2.153 2.530", "F -0.508 -3.156 0.712", "O 0.283 2.549 -0.644", "O -2.472 1.641 3.196", "P -1.788 1.267 1.831", "O -1.056 2.588 1.513", "O -0.829 0.096 1.995", "O -2.837 0.910 0.763", "O 3.944 0.228 -1.112", "O -1.979 -1.273 0.192", "O 2.054 0.870 0.703", "H -0.609 0.539 -3.086", "H -0.723 -3.115 -1.261", "H 2.183 -1.897 -2.699", "H -0.065 1.860 -1.261", "H 0.361 3.373 -1.148", "H -3.008 0.936 3.604", "H -0.536 2.611 0.621", "H 1.584 1.630 0.295", "H 2.835 0.710 0.110", "H 3.261 -0.185 -1.687", "H -2.627 -1.986 0.097", "H -2.579 -0.107 0.391", "H 1.184 -0.184 0.412", "H 4.292 0.973 -1.626"]}, "notes_on_the_results": {"doubts": ["For intermediate 5: Psi4's energy in water changes by 0.10 eV on another tiling of its cavity."]}, "run_times": ["search by a learned potential (OrbMol-v2) plus a model of solvation (32 atoms): 751 s on 32 vCPUs (AMD EPYC).", "convergence of saddles, with the descents to their ends, by B3LYP-D4 in C-PCM water, in PySCF, 9 runs (32 atoms): 677 to 1,656 s each on 16 vCPUs (AMD EPYC, Intel Xeon).", "relaxation of the lowest candidates by B3LYP-D4 in C-PCM water, in PySCF, 13 runs (32 atoms): 85 to 1,476 s each on 16 vCPUs (AMD EPYC, Intel Xeon).", "vibrations by B3LYP-D4 in C-PCM water, in PySCF, 19 runs (32 atoms): 1,486 to 2,648 s each on 32 vCPUs (AMD EPYC, Intel Xeon).", "def2-TZVPD single points in PySCF, in four functionals in SMD water, and in ωB97M-V also in C-PCM and a vacuum, 21 runs (32 atoms): 609 to 1,057 s each on 16 vCPUs (AMD EPYC, Intel Xeon).", "search by a learned potential (OrbMol-v2) plus a model of solvation, 3 runs (12 to 20 atoms): 102 to 636 s each on 16 vCPUs (AMD EPYC, Intel Xeon).", "relaxation of the lowest candidates by B3LYP-D4 in C-PCM water, in PySCF, 3 runs (12 to 20 atoms): 146 to 245 s each on 8 vCPUs (AMD EPYC).", "vibrations by B3LYP-D4 in C-PCM water, in PySCF, 3 runs (12 to 20 atoms): 123 to 352 s each on 16 vCPUs (AMD EPYC, Intel Xeon).", "def2-TZVPD single points in PySCF, in four functionals in SMD water, and in ωB97M-V also in C-PCM and a vacuum, 6 runs (3 to 20 atoms): 18 to 464 s each on 4 vCPUs (AMD EPYC, Intel Xeon).", "search by a learned potential (OrbMol-v2) plus a model of solvation, 3 runs (3 to 9 atoms): 10 to 198 s each on 4 vCPUs (AMD EPYC, Intel Xeon).", "relaxation of the lowest candidates by B3LYP-D4 in C-PCM water, in PySCF, 3 runs (3 to 9 atoms): 16 to 86 s each on 4 vCPUs (AMD EPYC, Intel Xeon).", "vibrations by B3LYP-D4 in C-PCM water, in PySCF, 3 runs (3 to 9 atoms): 7 to 126 s each on 4 vCPUs (AMD EPYC).", "ωB97M-V/def2-QZVPPD single point in SMD water, in PySCF, 16 runs (32 atoms): 341 to 854 s each on 32 vCPUs (AMD EPYC, Intel Xeon).", "ωB97M-V/def2-QZVPPD single point in SMD water, in PySCF (12 atoms): 244 s on 4 vCPUs (Intel Xeon).", "ωB97M-V/def2-QZVPPD single point in SMD water, in PySCF (20 atoms): 187 s on 8 vCPUs (AMD EPYC)."]}